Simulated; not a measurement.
{"formula": "YCuS2", "space_group": "Pnma", "property": "point defect", "of": {"defect": "Zr on Y's site"}, "method": {"name": "HSE06 supercell at one k-point, with the atoms held where r²SCAN left them after a search in PBEsol, and corrected for its size", "program": "VASP 6.6.1, with our DFT code for the band gap and the permittivities, and pydefect 0.10.1 for the correction", "known_error": "Twenty donors' levels were 0.13 eV from measured ones on average, but the eight deeper than 0.1 eV were 0.3 off and the worst 1.2."}, "notes": ["Charges from +1 to −3 were calculated, in a supercell of 64 atoms whose images lie 10.1 Å apart. There, at one mean-value k-point, away from Γ, VASP relaxed 19 defect structures with PBEsol, and then, with r²SCAN, the best at each charge that the defect held. A relaxation stops, often at its first step in the second functional, once it is predicted to gain under 4 meV more in the first or 8 meV in the second, and that gain is counted. One that runs out of steps may have up to 50 meV left. The size correction (after Kumagai and Oba) uses a static permittivity of 13.3 to 16.0 by axis.", "Where Zr has a partly filled d or f shell, its levels are less sure, since its structures and spins are r²SCAN's, and a hybrid too can misplace such a shell.", "Each charge's spin was chosen in PBEsol, at a k-point that splits degenerate levels, so a higher one may be the true one. Only the nearest neighbours are listed, so longer bonds may be left out.", "The remaining notes are on the crystal's structure and ground state.", "r²SCAN puts Cu's and Ag's filled d levels too high, so such a compound's gap is typically 0.6 to 1.1 eV too narrow, and can close."], "caution": "Some of these results are doubtful; see the notes after them.", "structure": {"cell": {"a": 13.454, "b": 3.946, "c": 6.245}, "sites": [["Y", "4c", 0.1345, 0.25, 0.0023], ["Cu", "4c", 0.4565, 0.25, 0.1218], ["S", "4c", 0.2979, 0.25, 0.2562], ["S", "4c", 0.4612, 0.25, 0.7461]], "relaxed_in": "r²SCAN", "starting_structure": "a measured one from the Crystallography Open Database"}, "values": {"host_band_gap_eV": 2.67, "stable_charges": [1, 0, -1], "transition_levels": [{"charges": "+1/0", "above_valence_band_eV": 1.8, "below_conduction_band_eV": 0.86}, {"charges": "0/-1", "above_valence_band_eV": 2.52, "below_conduction_band_eV": 0.15}]}, "ground_state": {"method": "r²SCAN", "program": "our DFT code", "energy_above_hull_meV_per_atom": 0, "magnetic_order": "none"}, "notes_on_the_results": {"notes": ["VASP then ran HSE06 on five of the defect's structures and on the perfect cell, with the atoms held. Those are the states that were stable in r²SCAN or might become so, and the hybrid hasn't tested any other charge. The valence-band top is the perfect cell's highest level, moved by r²SCAN's step from its k-point to the true top, and the gap of 2.7 eV is HSE06's by our DFT code.", "As the Fermi level rises through the gap, the defect's charge goes from +1 to 0, then −1. (+1/0) lies 1.80 eV above the valence-band top and 0.86 eV below the conduction-band bottom. (0/−1) lies 2.52 eV above the valence-band top and 0.15 eV below the conduction-band bottom.", "Counting from the valence-band top, the study from r²SCAN's energies, in the same gap, has (+1/0) at 1.86 eV; (0/−1) unsettled at 2.66 eV. That study's energy at a charge of 0 isn't plain r²SCAN's, whose self-interaction tends to spread a carrier. The trapped electron's energy is taken from its orbital, as calculated in the same structure without that carrier.", "At a charge of +1, it has 6 S at 2.51 to 2.71 Å, where Y had 6 S at 2.66 to 2.81 Å. At a charge of 0, with one unpaired electron and 81% of the atoms' spin on one Zr, it has 6 S at 2.57 to 2.75 Å, where Y had 6 S at 2.66 to 2.81 Å. At a charge of −1, with two unpaired electrons and 69% of the atoms' spin on one Zr, it has 6 S at 2.60 to 2.80 Å and 2 Cu at 3.14 Å, where Y had 6 S at 2.66 to 2.81 Å and 1 Cu at 3.32 Å.", "With self-interaction taken out, the study in r²SCAN traps an electron 0.81 eV from the conduction-band bottom, at a charge of 0. Methods can differ by half an eV or more on such a carrier, even on one structure.", "HSE06 often makes so wide a gap too narrow, by a few tenths of an eV or, in the widest, by over 2 eV, so levels may lie further from one edge or both than is given, and one just inside the true gap may be missed.", "Another form of this crystal is 1 meV per atom lower, so this one may be unstable to a distortion that this supercell can't hold."]}, "run_times": {"this_property": ["Our DFT code, r²SCAN single point (16 atoms, 30 k-points): 10 s on 4 vCPUs (AMD EPYC).", "Our DFT code, HSE06 single point with band energies (16 atoms, 30 k-points, bands at 4 k-points): 1.8 min on 16 vCPUs (AMD EPYC).", "Our DFT code, r²SCAN single point with band energies (16 atoms, 64 k-points, bands at 4 k-points): 16 s on 4 vCPUs (AMD EPYC).", "Our DFT code, r²SCAN DFPT Γ-point phonons, permittivity and Born charges with their ground state (16 atoms, 48 k-points, further k-points of its own for the field's response): 88 s on 16 vCPUs (AMD EPYC).", "pydefect, finite-size charge corrections, 30 runs: 2 to 4 s each on 4 vCPUs, summing to 81 s.", "Its runs, timed or not, include those on the perfect crystal, and the semilocal search for the defect's structures."]}}